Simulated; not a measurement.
{"formula": "Na4MoO2N2", "space_group": "P-1", "property": "electric field gradients and quadrupole couplings", "method": {"name": "r²SCAN", "program": "dft", "known_error": "In our tests on 74 crystals, 83 quadrupole couplings of various elements lay typically 10% from the measured ones, and within 25% four times in five, though small ones can be far off."}, "notes": ["The gradients are for atoms at rest. Vzz is the tensor's principal value of largest size. A coupling is the size of eQVzz/h, for the isotope's tabulated quadrupole moment Q (Stone, IAEA, INDC(NDS)-0833, 2021). A site's number counts its element's sites in the structure's order.", "The remaining notes are on the crystal's structure and ground state.", "The gap in r²SCAN is typically 20 to 30% too narrow, by our tests."], "caution": "Some of these results are doubtful; see the notes after them.", "structure": {"cell": {"a": 5.844, "b": 5.868, "c": 8.808, "alpha": 82.9, "beta": 71.77, "gamma": 68.94}, "sites": [["Na", "2i", 0.0205, 0.2612, 0.4422], ["Na", "2i", 0.1102, 0.7226, 0.1832], ["Na", "2i", 0.2591, 0.2384, 0.0165], ["Na", "2i", 0.445, 0.2418, 0.5988], ["Mo", "2i", 0.3413, 0.7199, 0.7626], ["O", "2i", 0.1407, 0.5162, 0.8141], ["O", "2i", 0.3477, 0.8434, 0.9468], ["N", "2i", 0.2054, 0.9622, 0.6376], ["N", "2i", 0.3446, 0.4559, 0.3535]], "relaxed_in": "r²SCAN", "starting_structure": "a calculated one from the Materials Project"}, "values": {"sites": {"Na1": {"Vzz_1e21_V_per_m2": -1.08, "asymmetry": 0.68, "Vzz_axis": "at 15° to its shortest bond (to N)", "isotope": "23Na", "quadrupole_coupling_size_MHz": 2.72, "highest_NQR_line_MHz": 1.46}, "Na2": {"Vzz_1e21_V_per_m2": 0.87, "asymmetry": 0.58, "Vzz_axis": "at 88° to its shortest bond (to O)", "isotope": "23Na", "quadrupole_coupling_size_MHz": 2.18, "highest_NQR_line_MHz": 1.15}, "Na3": {"Vzz_1e21_V_per_m2": -1.37, "asymmetry": 0.46, "Vzz_axis": "at 40° to its shortest bond (to O)", "isotope": "23Na", "quadrupole_coupling_size_MHz": 3.45, "highest_NQR_line_MHz": 1.79}, "Na4": {"Vzz_1e21_V_per_m2": 1.34, "asymmetry": 0.13, "Vzz_axis": "at 83° to its shortest bond (to O)", "isotope": "23Na", "quadrupole_coupling_size_MHz": 3.36, "highest_NQR_line_MHz": 1.68}, "Mo": {"Vzz_1e21_V_per_m2": 4.84, "asymmetry": 0.48, "isotope": "95Mo", "quadrupole_coupling_size_MHz": 2.57, "highest_NQR_line_MHz": 0.741}, "O1": {"Vzz_1e21_V_per_m2": 2.74, "asymmetry": 0.94, "isotope": "17O", "quadrupole_coupling_size_MHz": 1.7, "highest_NQR_line_MHz": 0.454}, "O2": {"Vzz_1e21_V_per_m2": 2.8, "asymmetry": 0.97, "isotope": "17O", "quadrupole_coupling_size_MHz": 1.73, "highest_NQR_line_MHz": 0.461}, "N1": {"Vzz_1e21_V_per_m2": 2.4, "asymmetry": 0.84, "isotope": "14N", "quadrupole_coupling_size_MHz": 1.18, "highest_NQR_line_MHz": 1.14}, "N2": {"Vzz_1e21_V_per_m2": 2.7, "asymmetry": 0.72, "isotope": "14N", "quadrupole_coupling_size_MHz": 1.33, "highest_NQR_line_MHz": 1.24}}}, "ground_state": {"method": "r²SCAN", "program": "dft", "energy_above_hull_meV_per_atom": 0, "magnetic_order": "none"}, "notes_on_the_results": {"notes": ["Where the asymmetry is near 1, Vzz's sign and axis say little."]}, "run_times": {"this_property": ["r²SCAN single point with electric field gradients (18 atoms, 168 k-points): 11 s on 16 vCPUs (AMD EPYC)."]}}